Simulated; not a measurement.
{"molecule": "BF2Cl", "what": "The cross section and rate for the ionisation of chlorodifluoroborane by electrons, with its polarisability, in the gas", "formula": "BClF2", "about": "Each species is calculated as one molecule in vacuum, in its lowest form found. Molecules are chosen to fill series, and some have never been made.", "series": ["The ions of MF2Cl, in the gas", "The ions of BClX2, in the gas", "The ions of BF2X, in the gas", "The ions of BFₙCl, in the gas", "The ions of BF₃₋ₙClₙ, in the gas"], "method": {"structure": "The lowest form found of the neutral, a singlet, from starts that the learned potential OrbMol-v2 proposed. It was relaxed in ωB97X-D3(BJ), in PySCF.", "cross_section": "The binary-encounter-Bethe (BEB) model of Kim and Rudd (Phys. Rev. A 50, 3954), a formula with no fitted constant, on the binding and kinetic energies of Hartree–Fock orbitals from PySCF 2.15.1. Those are in def2-TZVP. The level with the largest share (94%) of the orbital that ωB97X-D3(BJ)'s ion lacks is moved to ωB97M-V's vertical ionisation energy, as is any that lies above that, and the others keep Hartree–Fock's energies, which are often too deep. The rates depend strongly on those levels, so they're rougher than the peak. It's the total over all the ions that a collision gives, but leaves out excitation followed by autoionisation. Orbitals of like energies are listed together. Atoms beyond Ne have that basis uncontracted, and SBKJC core potentials, after Huo and Kim (Chem. Phys. Lett. 319, 576). Ionisation from those cores is left out.", "on_G₀W₀'s_levels": "The same sum, on ωB97X-D3(BJ)'s orbitals in that basis, with their binding energies from PySCF's G₀W₀ (density-fitted, by analytic continuation), and with no level moved. Each estimates a band of the photoelectron spectrum, without spin–orbit coupling, though beyond about 20 eV a real band often breaks up into satellites. Levels that DFT puts deeper than 40 eV only keep DFT's energies, and are marked so. A level's make-up is Löwdin's, in the free atoms' orbitals.", "dipole_and_polarisability": "ωB97M-V without its VV10 term, in PySCF, with all electrons in x2c-TZVPPall and diffuse functions. The polarisability is the electronic part alone, from the dipole in small static fields."}, "checks_against_measurements": ["On 13 measured peak cross sections of main-group molecules (etchants, CO2 and halides of Si, Ga, Ge and Sn), BEB on Hartree–Fock's levels is off by a mean of 1.54 Å² (20.6%), and it misses the limits that were set beforehand (20% in values, 50% in their differences, and 85% of those with the right sign). Its mean signed error is -9.8%, and its largest is 3.71 Å². Its differences between related molecules are 38% off, and 10 of the 11 that are clearly not zero have the right sign. On those 13, BEB on G₀W₀'s levels is off by 22.7%, and misses the limits too. On 7 more (alcohols, oxides of nitrogen and C2H2), which are too few to judge, the two are off by 12.5% and 20.6%, or 16.1% and 19.5% with a rough value for SiMe4.", "The rates, and the cross sections away from the peak, aren't checked.", "On 240 measured photoelectron bands up to 20 eV, of 50 small closed-shell molecules with no metal (matched in order), G₀W₀ is off by a mean of 0.24 eV (1.6%) and at most 1.0 eV, which passes the limit of 3% that was set beforehand. On 58 measured first bands of closed shells, many with heavy atoms, G₀W₀ is off by a mean of 0.15 eV (1.3%) and at most 0.5 eV, which passes the limit of 3% that was set beforehand. Radicals' aren't checked.", "On 16 measured polarisabilities (of hydrides, halides, three metallocenes and OsO4), ωB97M-V is off by a mean of 0.31 Å³ (3.6%), which passes the limit of 6% that was set beforehand, as do its trends. Its mean signed error is -2.2%, and its largest is 0.93 Å³. Its differences between related molecules are 11% off, and 23 of the 23 that are clearly not zero have the right sign."], "vertical_ionisation_energy_eV": {"ωB97M-V": 12.87, "PBE0-D3(BJ)": 12.79, "r²SCAN-D4": 12.65, "B2GP-PLYP-D3(BJ)": 12.87, "CCSD(T)": 12.95}, "Hartree–Fock_orbitals_[binding_eV,kinetic_eV,electrons]": [[13.5, 26.8, 2, "moved to the ionisation energy"], [13.8, 25.1, 2], [16.2, 42.3, 2], [18.6, 87.6, 4], [20.3, 71.6, 4], [21.5, 80.0, 2], [22.9, 79.5, 2], [31.1, 16.7, 2], [45.1, 102.9, 4], [211.7, 296.8, 2], [716.7, 1013.3, 4]], "BEB_cross_section_Å²": {"15 eV": 0.254, "20 eV": 1.13, "30 eV": 3.04, "50 eV": 5.03, "70 eV": 5.74, "100 eV": 5.94, "200 eV": 5.15, "500 eV": 3.26, "1000 eV": 2.04}, "its_peak": {"eV": 96, "Å²": 5.94}, "BEB_rate_coefficient_for_Maxwellian_electrons_m³_per_s": {"kT = 2 eV": {"value": 3.4e-17, "with_the_methods'_highest_and_lowest_ionisation_energies": [3.3e-17, 3.7e-17]}, "kT = 3 eV": {"value": 4.4e-16, "with_the_methods'_highest_and_lowest_ionisation_energies": [4.4e-16, 4.7e-16]}, "kT = 5 eV": {"value": 4.2e-15, "with_the_methods'_highest_and_lowest_ionisation_energies": [4.1e-15, 4.3e-15]}, "kT = 10 eV": {"value": 2.9e-14, "with_the_methods'_highest_and_lowest_ionisation_energies": [2.9e-14, 3e-14]}}, "on_G₀W₀'s_levels": {"G₀W₀_levels_[binding_eV,kinetic_eV,electrons,make-up]": [[13.0, 29.8, 2, "91% Cl 3p"], [13.3, 27.4, 2, "90% Cl 3p"], [15.3, 54.6, 2, "51% Cl 3p, 42% F 2p"], [16.5, 88.2, 4, "98% F 2p"], [18.2, 70.4, 2, "79% F 2p"], [18.4, 58.3, 2, "59% F 2p, 22% Cl 3p"], [19.5, 81.1, 2, "87% F 2p"], [20.8, 80.4, 2, "78% F 2p"], [26.7, 17.0, 2, "75% Cl 3s"], [38.7, 106.2, 2, "83% F 2s"], [39.5, 100.6, 2, "79% F 2s"], [190.8, 296.3, 2, "99% B 1s", "DFT's"], [674.9, 1012.8, 4, "100% F 1s", "DFT's"]], "BEB_cross_section_Å²": {"15 eV": 0.274, "20 eV": 1.35, "30 eV": 3.52, "50 eV": 5.7, "70 eV": 6.46, "100 eV": 6.64, "200 eV": 5.72, "500 eV": 3.6, "1000 eV": 2.25}, "its_peak": {"eV": 94, "Å²": 6.65}, "BEB_rate_coefficient_for_Maxwellian_electrons_m³_per_s": {"kT = 2 eV": 3.9e-17, "kT = 3 eV": 5.1e-16, "kT = 5 eV": 4.8e-15, "kT = 10 eV": 3.4e-14}, "agreement": "Its first level, at 12.97 eV, is 1% above ωB97M-V's vertical ionisation energy without its spin–orbit shift. Its peak is 12% above that on Hartree–Fock's levels, and its rate at kT = 3 eV is 15% above theirs."}, "in_ωB97M-V": {"dipole_moment_D": 0.29, "mean_polarisability_Å³": 4.3}, "atoms_in_ωB97X-D3(BJ)_Å": "B 0.000 0.000 0.000; F -1.254 -0.400 -0.037; F 0.664 -0.087 1.134; Cl 0.769 0.635 -1.429", "run_times": ["ωB97X-D3(BJ) relaxations of a neutral species, with its vibrations, and its single points in four functionals and with spin–orbit coupling, and its ions at that structure, its Hartree–Fock orbitals and its dipole in small fields, in PySCF (4 atoms): 109 s on 4 vCPUs (AMD EPYC).", "ωB97X-D3(BJ) single points of a neutral and its cation, with the neutral's Hartree–Fock orbitals and G0W0 levels, in PySCF (4 atoms): 26 s on 4 vCPUs (AMD EPYC)."]}